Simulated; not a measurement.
{"formula": "HfGeO4", "space_group": "I4_1/amd", "property": "electric field gradients and quadrupole couplings", "method": {"name": "r²SCAN", "program": "dft", "known_error": "In our tests on 74 crystals, 83 quadrupole couplings of various elements lay typically 10% from the measured ones, and within 25% four times in five, though small ones can be far off."}, "notes": ["The gradients are for atoms at rest. Vzz is the tensor's principal value of largest size. A coupling is the size of eQVzz/h, for the isotope's tabulated quadrupole moment Q (Stone, IAEA, INDC(NDS)-0833, 2021).", "Spin–orbit coupling is left out, which can move the gradients at and beside Hf. In our tests it moved some heavy elements' by next to nothing, and Bi's in Bi₂Se₃ by over half.", "The remaining notes are on the crystal's structure and ground state.", "The gap in r²SCAN is typically 20 to 30% too narrow, by our tests."], "caution": "The crystal's structure or ground state is in some doubt; see the notes after the results.", "structure": {"origin_choice": 2, "cell": {"a": 6.671, "c": 6.258}, "sites": [["Hf", "4a", 0, 0.75, 0.125], ["Ge", "4b", 0, 0.25, 0.375], ["O", "16h", 0, 0.0624, 0.1814]], "relaxed_in": "r²SCAN", "starting_structure": "a calculated one from the Open Quantum Materials Database"}, "values": {"sites": {"Hf": {"Vzz_1e21_V_per_m2": 19.8, "asymmetry": 0.0, "isotope": "177Hf", "quadrupole_coupling_size_MHz": 1611, "highest_NQR_line_MHz": 345}, "Ge": {"Vzz_1e21_V_per_m2": -7.09, "asymmetry": 0.0, "isotope": "73Ge", "quadrupole_coupling_size_MHz": 33.6, "highest_NQR_line_MHz": 5.6}, "O": {"Vzz_1e21_V_per_m2": 8.15, "asymmetry": 0.51, "Vzz_axis": "towards a neighbouring Ge", "isotope": "17O", "quadrupole_coupling_size_MHz": 5.05, "highest_NQR_line_MHz": 1.45}}}, "ground_state": {"method": "r²SCAN", "program": "dft", "energy_above_hull_meV_per_atom": 20, "magnetic_order": "none"}, "notes_on_the_results": {"notes": ["By Löwdin's projections, O's p orbital along the axis of Vzz holds 1.55 electrons, and the two across it 1.75 each on average. These counts move charge from anions to cations, so they compare only between sites with like neighbours, and to about 0.03 electron. In our tests an imbalance of under 0.2 electron followed the gradient poorly.", "The remaining notes are on the crystal's structure and ground state.", "The crystal lies 20 meV per atom above another structure of this formula, a measured one (COD 1001684) in space group I4_1/a."]}, "run_times": {"this_property": ["r²SCAN single point with electric field gradients (12 atoms, 256 k-points): 10 s on 4 vCPUs (AMD EPYC).", "r²SCAN single point (12 atoms, 256 k-points): 11 s on 4 vCPUs (AMD EPYC).", "Together these used 84 vCPU-seconds."]}}